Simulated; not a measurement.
{"material": "amorphous SiO₂/largely crystalline HfO₂ with an oxide layer of 75% V and 25% Nb", "family": "dipole layers between amorphous silica and largely crystalline hafnia", "design": {"dopant": "V", "codopant": "Nb", "share": 25}, "added_cations_1e14_per_cm2": {"Nb": 1.81, "V": 5.44}, "method": "Learned potentials made this structure. NEP89 quenched the two films, and PET-MAD relaxed them, and then, with every mass set to 25 u, melted the middle of the stack at 5000 K, held it at 3200 K for 4.5 ps, cooled it to 1400 K in 9 ps and then to 100 K, and relaxed it. r²SCAN at 500 eV (PAW, Γ point, dipole correction) then relaxed it for up to 12 steps, towards 0.12 eV/Å. Atoms tagged 0 stayed where the potentials put them, and those tagged 2 moved as one body. The undoped stacks' and crystalline oxides' values were calculated beforehand in the DFT code, with the same PAW files. A threshold shift is the vacuum step of a blank, which is the same stack with a layer of HfO₂, less this stack's.", "check_against_measurements": "This method missed its check: for six elements, differences between mean shifts were 0.32 V off, where 0.25 was allowed and predicting no change gives 0.44. That supports a large change's direction, and not its size. The other quantities are unchecked. No measured shift was compared for Nb. No measured shift was compared for V.", "limits": "There is no silicon channel, gate metal or fixed charge, and the layer was put at the interface by hand. The potentials have no explicit long-range electrostatics. PET-MAD's energies favour large dipoles more than r²SCAN's do, so it probably exaggerates differences between layers. The slab's free faces can set its gap. The melt's height is fixed by an assumed volume for each oxide, which the added thickness mostly repeats.", "note": "This is one small glass. Its step scatters from glass to glass by 0.6 to 1.2 V, depending on the layer, so only the mean of many is a prediction. A state's shares are as the DFT code divides it among the atoms, and another division would give other shares.", "zero_of_the_shifts": "The blank only adds HfO₂ to HfO₂, which should shift nothing, yet its vacuum step lies 0.26 ± 0.05 V from that of the stack with no layer, for an unknown cause. So the zero of these shifts is unsure by about that much, and those from the blank were mostly more negative than the measured ones.", "threshold_shift_of_all_cells_V": {"mean": -0.271, "standard_error": 0.072, "cells": 125, "mean_from_the_stack_with_no_layer": -0.012}, "r2SCAN": {"vacuum_step_hafnia_less_silica_eV": -1.295, "slab_gap_eV": 2.317, "highest_filled_state_shares": {"O": 0.95, "Si": 0.0, "Hf": 0.03, "V": 0.01, "Nb": 0.0}, "lowest_empty_state_shares": {"O": 0.27, "Si": 0.0, "Hf": 0.01, "V": 0.65, "Nb": 0.07}, "threshold_shift_V": -0.12, "largest_force_left_eV_per_angstrom": 0.06, "dopants": {"Nb": {"effective_coordination_number": 4.65, "oxygen_bond_angstrom": 1.929, "share_of_its_oxygens_on_Si": 0.22, "share_of_its_oxygens_on_Hf": 0.33}, "V": {"effective_coordination_number": 3.89, "oxygen_bond_angstrom": 1.723, "share_of_its_oxygens_on_Si": 0.04, "share_of_its_oxygens_on_Hf": 0.76}}, "Si_O_Si_bridges": 46, "oxygens_on_one_Si": 4, "O_O_bonds": 0}, "structure_from_the_learned_potentials": {"cell_angstrom": [10.5, 10.5, 30.0], "elements": "O O O O O Si Si O Si Si Si O Si Si O O O Si O Si Si O O Si Si Si O O O O O Si O O O O O O O O Si O O O Si O O O O O O O O Si O O O Si Si O Si Si Si O Si O Si O O O O O Hf O O O Hf O Hf O O O O O O O Hf O O O Hf Hf O O O O Hf O O O O O O Hf Hf O Hf O Hf O O Hf O O Hf Hf O O Hf O Hf O Hf O Hf O Hf O O Hf O Hf O O Hf O O O O O O O Hf Hf O O O V O Nb O O V V Nb O O O O O O O O V O O O O O V O V", "tags": "1010110000001111001011010011000100110011101000010101110010110100101101102112222212121122122122212121111111122221112221122112111222121212212112111111111111111111111111111111", "positions_angstrom": [[7.076, 9.224, 17.725], [6.463, 9.793, 5.334], [6.67, 7.593, 12.155], [7.145, 3.904, 5.714], [5.756, 5.18, 12.562], [9.258, 0.728, 9.046], [5.062, 9.721, 6.172], [4.737, 3.018, 6.258], [2.286, 0.317, 6.251], [1.471, 7.931, 7.52], [6.609, 5.971, 8.607], [3.157, 4.156, 7.988], [2.074, 5.722, 11.836], [6.863, 6.04, 11.801], [1.189, 8.166, 9.115], [9.42, 5.266, 17.01], [5.326, 6.929, 8.232], [5.747, 4.28, 6.449], [0.495, 5.384, 12.055], [3.699, 2.698, 7.447], [10.486, 8.496, 10.152], [3.735, 0.86, 11.147], [3.79, 0.089, 5.615], [4.592, 4.053, 12.597], [8.681, 3.822, 6.282], [6.807, 9.943, 8.601], [9.631, 9.785, 9.677], [3.113, 4.747, 12.571], [4.597, 8.189, 6.062], [6.177, 4.528, 8.0], [0.676, 4.201, 8.626], [3.944, 2.205, 10.25], [8.748, 3.639, 7.902], [8.982, 10.395, 5.394], [9.666, 7.116, 10.431], [6.749, 5.874, 10.195], [1.889, 9.407, 6.963], [8.011, 6.479, 7.886], [9.806, 2.064, 9.785], [7.619, 0.797, 9.012], [2.157, 4.258, 9.259], [4.516, 2.015, 8.666], [8.615, 10.101, 14.84], [9.978, 0.842, 7.61], [9.97, 1.032, 5.995], [5.452, 10.163, 7.711], [8.366, 7.775, 5.571], [4.821, 3.178, 11.219], [2.732, 6.909, 7.268], [2.237, 7.209, 12.47], [0.962, 0.732, 5.387], [1.3, 6.282, 16.825], [7.238, 4.697, 18.584], [9.608, 5.719, 11.285], [9.45, 2.54, 5.635], [2.49, 1.681, 7.125], [4.607, 9.013, 11.551], [7.912, 9.303, 5.912], [3.861, 10.231, 12.302], [6.614, 9.034, 9.904], [9.066, 6.73, 6.626], [6.222, 8.953, 11.464], [4.341, 6.862, 6.922], [4.889, 5.607, 6.018], [1.414, 8.556, 12.838], [9.337, 5.275, 5.944], [9.764, 3.565, 9.145], [5.687, 0.634, 15.791], [0.046, 7.358, 6.956], [2.353, 5.559, 10.219], [9.23, 4.514, 10.304], [7.828, 9.237, 7.546], [9.595, 9.416, 23.126], [4.151, 9.614, 20.922], [4.077, 5.834, 20.957], [0.208, 0.666, 22.847], [6.927, 7.665, 24.218], [5.775, 2.416, 24.657], [4.336, 2.414, 23.137], [2.967, 9.407, 24.599], [6.421, 0.896, 19.71], [0.523, 5.916, 24.663], [3.689, 2.562, 16.58], [5.776, 5.919, 24.657], [1.672, 6.094, 20.182], [9.059, 2.364, 20.902], [6.928, 4.166, 24.223], [2.966, 5.91, 24.611], [1.434, 2.383, 20.59], [0.209, 4.164, 22.85], [9.593, 2.416, 23.129], [2.97, 7.669, 20.478], [2.93, 0.664, 22.652], [5.456, 4.164, 22.841], [2.967, 2.406, 24.616], [9.791, 7.583, 19.019], [9.594, 5.916, 23.126], [3.985, 2.387, 20.998], [0.524, 2.413, 24.666], [4.692, 3.266, 13.989], [4.292, 4.054, 19.118], [2.681, 0.237, 15.927], [7.02, 9.134, 20.38], [5.414, 5.808, 19.111], [0.333, 5.711, 18.598], [4.04, 0.979, 18.889], [0.327, 9.387, 19.098], [5.457, 7.662, 22.831], [4.338, 5.912, 23.136], [2.933, 7.652, 22.651], [8.214, 2.42, 24.595], [8.334, 7.605, 20.552], [9.586, 0.516, 19.056], [1.604, 0.614, 18.699], [1.676, 7.661, 24.236], [1.674, 4.161, 24.242], [8.183, 4.166, 22.638], [6.329, 6.745, 17.326], [2.707, 4.152, 20.415], [8.183, 0.67, 22.638], [6.924, 0.666, 24.22], [9.371, 5.912, 21.092], [2.71, 0.752, 20.515], [8.215, 9.416, 24.587], [0.13, 2.394, 18.886], [2.121, 8.161, 18.453], [8.198, 0.504, 20.53], [2.931, 4.154, 22.658], [0.525, 9.414, 24.664], [4.34, 9.412, 23.129], [1.085, 2.222, 16.932], [1.676, 0.662, 24.238], [9.487, 9.374, 20.979], [0.211, 7.666, 22.842], [8.123, 4.313, 20.529], [5.776, 9.416, 24.65], [8.215, 5.92, 24.59], [10.495, 9.393, 16.82], [8.185, 7.664, 22.635], [7.066, 1.911, 14.155], [6.402, 3.207, 20.475], [5.454, 0.666, 22.835], [5.614, 2.676, 15.64], [5.394, 9.678, 19.237], [0.446, 8.482, 14.168], [2.467, 9.774, 12.985], [8.653, 7.682, 15.897], [5.338, 2.459, 19.363], [9.72, 4.202, 19.326], [6.829, 0.165, 14.189], [4.492, 9.314, 17.365], [8.912, 2.625, 17.537], [9.762, 8.926, 15.422], [8.2, 4.121, 17.212], [4.196, 9.588, 15.62], [2.468, 2.9, 10.112], [0.503, 8.97, 11.594], [8.369, 5.733, 12.32], [4.715, 0.016, 13.677], [1.559, 4.035, 18.699], [6.891, 6.167, 20.473], [5.908, 2.572, 17.808], [6.076, 8.697, 15.183], [2.668, 7.213, 17.045], [3.806, 6.158, 17.574], [1.636, 9.358, 20.627], [4.738, 7.707, 19.422], [6.931, 10.133, 12.337], [3.161, 7.989, 15.481], [7.005, 8.05, 16.572], [7.066, 4.041, 15.91], [2.544, 1.471, 17.15]]}, "structure_after_r2SCAN": {"cell_angstrom": [10.5, 10.5, 30.0], "elements": "O O O O O Si Si O Si Si Si O Si Si O O O Si O Si Si O O Si Si Si O O O O O Si O O O O O O O O Si O O O Si O O O O O O O O Si O O O Si Si O Si Si Si O Si O Si O O O O O Hf O O O Hf O Hf O O O O O O O Hf O O O Hf Hf O O O O Hf O O O O O O Hf Hf O Hf O Hf O O Hf O O Hf Hf O O Hf O Hf O Hf O Hf O Hf O O Hf O Hf O O Hf O O O O O O O Hf Hf O O O V O Nb O O V V Nb O O O O O O O O V O O O O O V O V", "tags": "1010110000001111001011010011000100110011101000010101110010110100101101102112222212121122122122212121111111122221112221122112111222121212212112111111111111111111111111111111", "positions_angstrom": [[7.381, 9.478, 17.493], [6.463, 9.793, 5.334], [6.843, 7.667, 12.155], [7.145, 3.904, 5.714], [5.738, 5.338, 12.525], [9.249, 0.76, 9.049], [5.062, 9.721, 6.172], [4.737, 3.018, 6.258], [2.286, 0.317, 6.251], [1.471, 7.931, 7.52], [6.609, 5.971, 8.607], [3.157, 4.156, 7.988], [2.119, 5.782, 11.788], [6.925, 6.106, 11.792], [1.194, 8.178, 9.106], [9.708, 5.567, 16.736], [5.326, 6.929, 8.232], [5.747, 4.28, 6.449], [0.551, 5.453, 12.065], [3.699, 2.698, 7.447], [10.545, 8.581, 10.172], [3.841, 0.939, 11.092], [3.79, 0.089, 5.615], [4.633, 4.16, 12.513], [8.681, 3.822, 6.282], [6.807, 9.943, 8.601], [9.643, 9.832, 9.696], [3.135, 4.797, 12.534], [4.597, 8.189, 6.062], [6.177, 4.528, 8.0], [0.676, 4.201, 8.626], [3.981, 2.29, 10.222], [8.748, 3.639, 7.902], [8.982, 10.395, 5.394], [9.715, 7.236, 10.567], [6.787, 5.914, 10.191], [1.889, 9.407, 6.963], [8.011, 6.479, 7.886], [9.776, 2.104, 9.794], [7.609, 0.807, 9.006], [2.154, 4.269, 9.249], [4.516, 2.015, 8.666], [8.931, 10.379, 14.63], [9.978, 0.842, 7.61], [9.97, 1.032, 5.995], [5.452, 10.163, 7.711], [8.366, 7.775, 5.571], [4.862, 3.316, 11.119], [2.732, 6.909, 7.268], [2.356, 7.289, 12.337], [0.962, 0.732, 5.387], [1.551, 6.601, 16.564], [7.534, 4.997, 18.31], [9.655, 5.78, 11.315], [9.45, 2.54, 5.635], [2.49, 1.681, 7.125], [4.776, 9.098, 11.558], [7.912, 9.303, 5.912], [4.05, 10.351, 12.245], [6.679, 8.992, 9.868], [9.066, 6.73, 6.626], [6.386, 9.008, 11.444], [4.341, 6.862, 6.922], [4.889, 5.607, 6.018], [1.62, 8.67, 12.739], [9.337, 5.275, 5.944], [9.758, 3.601, 9.149], [6.03, 0.896, 15.606], [0.046, 7.358, 6.956], [2.359, 5.589, 10.173], [9.287, 4.62, 10.272], [7.828, 9.237, 7.546], [9.893, 9.735, 22.84], [4.446, 9.927, 20.643], [4.371, 6.146, 20.671], [0.506, 0.985, 22.56], [7.224, 7.984, 23.931], [6.073, 2.735, 24.37], [4.634, 2.733, 22.85], [3.265, 9.726, 24.312], [6.705, 1.209, 19.459], [0.821, 6.235, 24.376], [3.988, 2.869, 16.383], [6.074, 6.238, 24.37], [1.96, 6.398, 19.929], [9.346, 2.68, 20.625], [7.225, 4.485, 23.936], [3.264, 6.229, 24.324], [1.736, 2.7, 20.297], [0.506, 4.483, 22.563], [9.89, 2.735, 22.843], [3.262, 7.977, 20.2], [3.228, 0.983, 22.365], [5.754, 4.483, 22.554], [3.265, 2.725, 24.329], [10.085, 7.894, 18.746], [9.892, 6.235, 22.839], [4.298, 2.686, 20.711], [0.821, 2.732, 24.38], [4.814, 3.325, 13.854], [4.589, 4.352, 18.862], [2.999, 0.534, 15.692], [7.323, 9.455, 20.114], [5.702, 6.109, 18.854], [0.614, 6.019, 18.333], [4.328, 1.271, 18.607], [0.608, 9.698, 18.85], [5.755, 7.981, 22.545], [4.636, 6.231, 22.85], [3.231, 7.971, 22.364], [8.512, 2.738, 24.308], [8.627, 7.92, 20.272], [9.876, 0.833, 18.779], [1.896, 0.913, 18.436], [1.973, 7.98, 23.949], [1.972, 4.48, 23.956], [8.481, 4.485, 22.351], [6.577, 7.003, 17.048], [2.988, 4.474, 20.129], [8.481, 0.989, 22.351], [7.222, 0.985, 23.933], [9.673, 6.229, 20.795], [3.0, 1.058, 20.24], [8.512, 9.735, 24.301], [0.422, 2.696, 18.577], [2.415, 8.46, 18.195], [8.494, 0.827, 20.253], [3.229, 4.472, 22.372], [0.822, 9.732, 24.377], [4.638, 9.731, 22.842], [1.385, 2.507, 16.665], [1.974, 0.981, 23.951], [9.786, 9.689, 20.692], [0.509, 7.985, 22.555], [8.429, 4.626, 20.245], [6.074, 9.735, 24.363], [8.513, 6.239, 24.303], [10.791, 9.687, 16.62], [8.483, 7.983, 22.348], [7.296, 2.172, 13.863], [6.702, 3.532, 20.218], [5.752, 0.985, 22.548], [5.915, 2.92, 15.438], [5.699, 9.977, 18.983], [0.676, 8.585, 14.066], [2.698, 9.853, 12.968], [8.93, 7.934, 15.714], [5.632, 2.765, 19.129], [10.016, 4.496, 19.04], [7.125, 0.42, 14.002], [4.795, 9.588, 17.121], [9.211, 2.915, 17.245], [10.026, 9.185, 15.252], [8.496, 4.418, 16.937], [4.465, 9.843, 15.382], [2.478, 2.929, 10.121], [0.71, 9.153, 11.519], [8.401, 5.708, 12.329], [4.962, 0.264, 13.536], [1.858, 4.361, 18.407], [7.191, 6.482, 20.192], [6.221, 2.89, 17.575], [6.374, 8.983, 14.944], [2.942, 7.488, 16.803], [4.055, 6.425, 17.363], [1.936, 9.668, 20.367], [5.042, 8.015, 19.16], [7.149, 10.228, 12.2], [3.465, 8.237, 15.244], [7.278, 8.316, 16.33], [7.367, 4.311, 15.625], [2.853, 1.767, 16.916]]}, "run_times": ["melt and quench of 2 cells with the learned potential PET-MAD, 64 runs (172 atoms): 3,737 to 7,446 s each on 4 vCPUs (AMD EPYC, Intel Xeon).", "r²SCAN relaxation, 128 runs (172 atoms): 113 to 1,363 s each on 16 vCPUs (AMD EPYC, Intel Xeon).", "HSE06 single point, 4 runs (172 atoms): 660 to 1,230 s each on 16 vCPUs (AMD EPYC, Intel Xeon)."]}